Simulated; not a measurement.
{"formula": "LaAsO", "space_group": "P2_1/m", "property": "plasma frequency and Fermi velocity", "method": {"name": "r²SCAN", "program": "The DFT code and BoltzTraP2 26.3.1", "known_error": "In our tests on 28 metals, its plasma frequencies missed the measured ones by 13% in the median and were mostly too high, most of all in the magnets Fe and FeSn, at 1.7 and 2.6 times the measured."}, "caution": "Some of these results are doubtful; see the notes after them.", "structure": {"cell": {"a": 4.257, "b": 4.064, "c": 7.303, "beta": 100.55}, "sites": [["La", "2e", 0.2032, 0.25, 0.3354], ["As", "2e", 0.3696, 0.25, 0.9246], ["O", "2e", 0.7478, 0.25, 0.4931]], "relaxed_in": "r²SCAN", "starting_structure": "a calculated one from the Alexandria database"}, "values": {"plasma_frequency_eV": null, "rms_fermi_velocity_1e5_m_per_s": null, "resistivity_times_mean_free_path_1e-16_ohm_m2": null}, "ground_state": {"method": "r²SCAN", "program": "dft", "energy_above_hull_meV_per_atom": 20, "magnetic_order": "none"}, "notes_on_the_results": {"notes": ["BoltzTraP2 interpolated the bands from 9375 irreducible k-points. The sums over the Fermi surface are at 300 K, without spin–orbit coupling. The plasma frequency is Drude's, unscreened. All electrons are taken to have one mean free path λ, which isn't calculated. Correlations that make electrons heavier are left out. The figures below failed a check, so they are only a guide, and aren't given as values.", "The plasma frequency is 3.17 eV along b, 1.24 at 3° from a and 0.37 at 3° from the normal to the ab plane, with a root mean square of 1.98. The root-mean-square velocity is 4.70 × 10⁵ m/s. On their own k-mesh, these sums have 0.14 states per eV and atom at the Fermi level.", "The resistivity times λ is 27.8 × 10⁻¹⁶ Ω m² along b, 129 at 5° from a and 955 at 5° from the normal to the ab plane, with a harmonic mean of 67.0.", "These figures aren't settled: between the two densest k-meshes that were used, the lowest, the middle and the highest plasma frequency differ by 0.00, 0.00 and 0.26 eV, and their root mean square by 7%.", "The remaining notes are on the crystal's structure and ground state.", "Started from a learned potential's guess instead, DFT relaxes the crystal into another form, with space group Cmcm and 20.19 Å³ per atom, which is 20 meV per atom lower.", "Another structure of this formula, one from Alexandria in space group Cmcm, lies 20 meV per atom below the crystal.", "The ground state's bands, in r²SCAN, touch or overlap only slightly, and that functional can close a real gap."]}, "run_times": {"this_property": ["r²SCAN single point with band energies (6 atoms, 360 k-points, bands at 170 k-points): 19 s on 4 vCPUs (AMD EPYC).", "r²SCAN single point with band energies, 12 runs (6 atoms, 360 k-points): from 10 s (bands at 320 k-points) to 36 s (bands at 2,344 k-points) on 16 vCPUs (AMD EPYC), summing to 4.4 min.", "BoltzTraP2, band interpolation and Boltzmann transport, 3 runs (6 atoms, 2 bands): from 3 s (170 irreducible k-points) to 8 s (1,254 irreducible k-points) on 4 vCPUs (AMD EPYC), summing to 15 s.", "BoltzTraP2, band interpolation and Boltzmann transport, 2 runs (6 atoms, 2 bands): 2.0 min (3,380 irreducible k-points) and 4.9 min (9,375 irreducible k-points) on 32 vCPUs (AMD EPYC).", "Together these used 4.9 vCPU-hours."]}}